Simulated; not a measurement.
{"formula": "C12H9ClFNO3", "space_group": "P-1", "property": "band gap under pressure", "method": {"name": "r²SCAN+rVV10, from cells of slightly less and more volume with the shape and atoms relaxed, at 0 K", "program": "dft", "known_error": "In our tests of r²SCAN on nine mostly stiff crystals without moments, the gap's dE/d ln V was on average 1.0 eV from the measured one and its dE/dP 7 meV per GPa, though a soft crystal's error per GPa can be many times that."}, "notes": ["Its molecules, chains or layers are only weakly bound to one another, so the modulus, and any slope per GPa, is rough.", "The remaining notes are on the crystal's structure and ground state.", "In a crystal of molecules, the gap in r²SCAN+rVV10 was typically 35 to 45% narrower than by G₀W₀ in our tests."], "caution": "Some of these results are doubtful; see the notes after them.", "structure": {"cell": {"a": 6.921, "b": 8.728, "c": 9.313, "alpha": 70.31, "beta": 77.01, "gamma": 82.69}, "sites": [["C", "2i", 0.1298, 0.1492, 0.315], ["C", "2i", 0.1572, 0.2082, 0.0369], ["C", "2i", 0.1743, 0.2303, 0.7636], ["C", "2i", 0.1956, 0.3019, 0.8823], ["C", "2i", 0.2168, 0.4211, 0.1223], ["C", "2i", 0.2457, 0.4676, 0.8394], ["C", "2i", 0.226, 0.4795, 0.2432], ["C", "2i", 0.2556, 0.5248, 0.9669], ["C", "2i", 0.2783, 0.6372, 0.2081], ["C", "2i", 0.3046, 0.6853, 0.9343], ["C", "2i", 0.3189, 0.0886, 0.3792], ["C", "2i", 0.3186, 0.7391, 0.0535], ["H", "2i", 0.025, 0.2125, 0.3858], ["H", "2i", 0.0553, 0.0482, 0.3112], ["H", "2i", 0.1123, 0.0846, 0.0701], ["H", "2i", 0.1953, 0.4047, 0.3638], ["H", "2i", 0.2468, 0.4382, 0.6215], ["H", "2i", 0.2811, 0.0011, 0.4956], ["H", "2i", 0.3317, 0.7653, 0.8152], ["H", "2i", 0.3921, 0.1865, 0.3903], ["H", "2i", 0.4227, 0.0276, 0.306], ["O", "2i", 0.1256, 0.0916, 0.7942], ["O", "2i", 0.2101, 0.3302, 0.618], ["O", "2i", 0.2783, 0.5607, 0.7009], ["N", "2i", 0.1679, 0.2619, 0.1534], ["Cl", "2i", 0.2979, 0.7094, 0.3534], ["F", "2i", 0.3736, 0.8894, 0.0239]], "relaxed_in": "r²SCAN+rVV10", "starting_structure": "a measured one from the Crystallography Open Database"}, "values": {"gap_slope_with_pressure_meV_per_GPa": -94.4, "gap_slope_with_log_volume_eV": 1.22, "least_direct_gap_slope_with_log_volume_eV": 0.45, "hydrostatic_bulk_modulus_GPa": 12.9}, "ground_state": {"method": "r²SCAN+rVV10", "program": "dft", "energy_above_hull_meV_per_atom": 247, "band_gap_eV": 2.78, "magnetic_order": "none"}, "notes_on_the_results": {"notes": ["With 2% less and more volume (steps of 0.02 in ln V), and the shape and atoms relaxed, the pressure changes by +0.28 and −0.24 GPa, which is a bulk modulus of 12.9 GPa. Each 1% of volume changes a by 0.38%, b by 0.21% and c by 0.13%, and the angles too.", "The r²SCAN+rVV10 gap changes by −25 meV when squeezed and by +23 meV when stretched, so dE/d ln V is 1.22 eV and dE/dP is −94.4 meV per GPa.", "The least direct gap changes by −8 meV when squeezed and by +9 meV when stretched, so its dE/d ln V is 0.45 eV and its dE/dP is −34.7 meV per GPa.", "A slope of under 1 eV in the volume is within the method's error, so even its sign is unsure.", "The remaining notes are on the crystal's structure and ground state.", "Its volume ends 8% smaller than in the measured structure from which it began. The calculation leaves out thermal and zero-point expansion."]}, "run_times": {"this_property": ["r²SCAN+rVV10 relaxation in a fixed cell, 11 runs (54 atoms, 96 k-points): from 38 s (1 step) to 4.0 min (9 steps) on 16 vCPUs (Intel Xeon), summing to 23 min.", "r²SCAN+rVV10 single point with band energies, 3 runs (54 atoms, 24 k-points, bands at 80 k-points): 22 to 27 s each on 16 vCPUs (Intel Xeon), summing to 76 s.", "Together these used 6.4 vCPU-hours."]}}